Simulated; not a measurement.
{"formula": "Ti4Cr3Mn5", "space_group": "Amm2", "property": "surface energy and work function", "of": {"face": "(0 1 1)", "terminations": ["Ti2Mn, with 2 Mn at 0.74 Å beneath it as cut", "Ti2Mn, with CrMn at 0.73 Å beneath it as cut"]}, "method": {"name": "r²SCAN on a slab", "program": "dft", "known_error": "In our r²SCAN tests on four faces of Fe and Ni, work functions were 0.25 to 1.0 eV too low, and Fe's mean surface energy matched measurement; other magnets' are untested."}, "notes": ["The slab was started in the crystal's magnetic order, and no other was tried at the face.", "The surface stress is rough: in our test on one face of a metal, it went from 0.8 to 1.9 N/m with the mesh and the thickness.", "The moments are sizes, for each element's outermost atoms, however deep those lie. Each is within a sphere whose radius is about 0.4 of its atom's shortest bond, so a change in that bond at the face changes the value by that alone.", "The slab's two sides differ, so its energy and stress are their means, and any pair of numbers is in the order of the terminations.", "The slab is bare and stoichiometric. A learned potential (PET-OMat) chose its cut and starting positions, from which r²SCAN relaxed it, with its middle held. A reconstruction may have been missed, and no other thickness was tried.", "The remaining notes are on the crystal's structure and ground state.", "r²SCAN puts the magnetic metals Cr, Fe and Co too low in energy beside many of their compounds, so one that has been made can seem unstable, most of all where that element is among its competing phases.", "r²SCAN can give a metal moments that are too large, or that the real one lacks, and can choose the wrong order."], "structure": {"cell": {"a": 7.775, "b": 5.026, "c": 8.526}, "sites": [["Ti", "4c", 0.1826, 0, 0], ["Ti", "4c", 0.314, 0, 0.32], ["Cr", "2a", 0, 0, 0.4829], ["Cr", "4c", 0.2502, 0, 0.6606], ["Mn", "2b", 0.5, 0, 0.8339], ["Mn", "4d", 0, 0.2463, 0.2464], ["Mn", "4e", 0.5, 0.2462, 0.0717]], "relaxed_in": "r²SCAN", "starting_structure": "a guess, made by putting other elements into another crystal's structure, and relaxing or resizing it with learned potentials", "slab": {"atoms": 72, "thickness_A": 13.0, "surface_cell": {"a": 7.78, "b": 9.9, "gamma": 90.0}}}, "values": {"mean_surface_energy_J_per_m2": 2.16, "work_function_eV": [4.02, 4.07], "mean_tensile_surface_stress_averaged_over_directions_N_per_m": -1.2, "outer_atoms_move_out_from_slab_middle_A": [{"Mn": 0.18, "Ti": -0.18}, {"Ti": -0.17, "Mn": 0.18}], "moment_within_spheres_of_topmost_atoms_μB": [{"Mn": 3.71, "Ti": 0.01, "Cr": 2.35}, {"Mn": 3.75, "Ti": 0.0, "Cr": 2.71}], "their_moment_within_spheres_in_the_crystal_μB": [{"Mn": 2.41, "Ti": 0.41, "Cr": 2.03}, {"Mn": 2.57, "Ti": 0.42, "Cr": 1.87}]}, "ground_state": {"method": "r²SCAN", "program": "dft", "energy_above_hull_meV_per_atom": 37, "magnetic_order": "antiferromagnetic"}, "notes_on_the_results": {"notes": ["The cut breaks 26.0 Ti–Mn (2.81 to 2.90 Å), 15.6 Ti–Cr (2.89 to 2.91 Å), 10.4 Ti–Ti (2.91 to 3.12 Å), 7.8 Mn–Mn (2.37 to 2.48 Å) and 2.6 Cr–Mn (2.37 Å) bonds per nm², for the two new faces together.", "The remaining notes are on the crystal's structure and ground state.", "Against the structure on which the magnetic orders were first compared, the lowest one's relaxation shifts atoms by up to 0.10 Å."]}, "run_times": {"this_property": ["The learned potential PET-OMat, first guess at the structure, which DFT may not use (24 atoms): 12 s on 4 vCPUs (AMD EPYC).", "The learned potential PET-OMat, screening and relaxations of candidate slabs, 3 runs (at most 96 atoms): from 2.0 min (1 face) to 6.7 min (9 faces) on 16 vCPUs, summing to 12 min.", "r²SCAN relaxation in a fixed cell, 4 runs (spin-polarised, cell with vacuum): from 3.9 min (48 atoms, 40 k-points, 6 steps) to 11 min (48 atoms, 40 k-points, 7 steps) on 16 vCPUs (Intel Xeon), summing to 32 min.", "r²SCAN single point, 7 runs (spin-polarised): from 1.7 min (24 atoms, 693 k-points) to 9.5 min (72 atoms, 42 k-points, cell with vacuum) on 16 vCPUs (Intel Xeon), summing to 34 min.", "Together these used 21 vCPU-hours.", "These runs were for 4 cuts of its faces together."]}}